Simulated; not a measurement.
{"formula": "TiMo2C2", "space_group": "C2/c", "property": "relaxed structure and formation energy", "method": {"name": "r²SCAN", "program": "dft", "known_error": "On alloys and other crystals with few anions or none in our tests, it missed measured formation enthalpies by 0.05 eV per atom and volumes by 1.5% on average. Its competing phases and elements may have used one too. Put on one zero, their energies agreed within 0.13 meV per atom in nine of ten, but about one magnetic run in fifty ended in another state."}, "notes": ["A learned potential took the relaxation's first steps, and DFT finished it. No distortion of lower symmetry was looked for, except any that an order of spins or orbitals brings, so the crystal may be unstable against one.", "The hull is built from a list of measured and predicted phases of these elements, in the same method. Most of those were relaxed by a learned potential and then loosely by DFT, which in a few left the potential's cell as it was.", "In our tests the cohesive energies of 22 transition metals missed by 0.4 eV per atom on average, and a compound carries its elements' errors in proportion.", "The states at the Fermi level are averaged over about 0.1 eV.", "A label such as Mo1 counts that element's sites, in the structure's order.", "The formation energy is relative to ω-Ti (lower in r²SCAN than its usual form), bcc Mo and graphite."], "values": {"formation_energy_eV_per_atom": -0.407, "energy_above_hull_meV_per_atom": 105, "cohesive_energy_eV_per_atom": 6.64, "band_gap_eV": 0.0, "states_at_fermi_level_per_eV_per_atom": 0.42, "unenhanced_sommerfeld_coefficient_mJ_per_K2_per_mol_of_atoms": 0.99, "density_g_per_cm3": 7.49, "volume_Å3_per_atom": 11.7, "magnetic_order": "none", "dimensions_of_bonding": 3, "is_polar": false, "nearest_neighbours_Å": {"Mo–C": 2.07, "Ti–C": 2.07}, "neighbours": {"Ti": "4 C (2 at 2.07 and 2 at 2.15 Å), 10 Mo at 2.96 to 3.10 Å and 2 Ti at 2.99 Å", "Mo1": "4 C (2 at 2.07 and 2 at 2.17 Å), 7 Mo at 2.90 to 3.08 Å and 5 Ti (2 at 2.98, 2 at 3.02 and 1 at 3.10 Å)", "Mo2": "4 C (2 at 2.13 and 2 at 2.15 Å), 7 Mo at 2.90 to 3.08 Å and 5 Ti (1 at 2.96, 2 at 3.04 and 2 at 3.05 Å)", "C": "4 Mo at 2.07 to 2.17 Å and 2 Ti at 2.07 and 2.15 Å"}, "lowest_mixture_of_other_formulas": [{"formula": "TiMoC2", "space_group": "P6_3/mmc", "share_of_atoms": 0.8, "formation_energy_eV_per_atom": -0.629, "structure_is_from": "our own calculations"}, {"formula": "Mo", "share_of_atoms": 0.2}], "energy_above_that_mixture_meV_per_atom": 96}, "structure": {"cell": {"a": 5.291, "b": 8.955, "c": 5.257, "beta": 110.03}, "sites": [["Ti", "4e", 0, 0.0796, 0.25], ["Mo", "4e", 0, 0.4257, 0.25], ["Mo", "4e", 0, 0.7495, 0.25], ["C", "8f", 0.2453, 0.0808, 0.9975]], "relaxed_in": "r²SCAN", "before_relaxation": {"source": "a calculated one from the Alexandria database", "space_group": "C2/c", "cell": {"a": 5.308, "b": 9.002, "c": 5.282, "beta": 109.97}, "sites": [["Ti", "4e", 0, 0.0795, 0.25], ["Mo", "4e", 0, 0.4258, 0.25], ["Mo", "4e", 0, 0.7496, 0.25], ["C", "8f", 0.2454, 0.0813, 0.9973]]}}, "notes_on_the_results": {"notes": ["The crystal lies 105 meV per atom above another structure of this formula, one from our own calculations in space group P-3m1. That structure has a formation energy of −0.512 eV per atom and 11.4 Å³ per atom, and is listed with 5 atoms in its primitive cell. On its own mesh of k-points, that structure's gap is zero in r²SCAN.", "No lower state came from starting with parallel or opposed spins."]}, "run_times": {"relaxation_and_ground_state": ["The learned potential PET-MAD, first guess at the structure, which DFT may not use (10 atoms): 10 s on 4 vCPUs (Intel Xeon).", "r²SCAN single point, 11 runs: from 9 s (10 atoms, 256 k-points, light settings) to 41 s (10 atoms, 768 k-points) on 4 vCPUs, summing to 3.9 min.", "r²SCAN relaxation, 2 runs (10 atoms): 18 s (288 k-points, 6 steps) and 82 s (768 k-points, 4 steps) on 4 vCPUs.", "r²SCAN single point with band energies (10 atoms, 448 k-points, bands at 583 k-points): 3 s on one H100 GPU.", "Together these used 23 vCPU-minutes and 3 s of an H100."]}}